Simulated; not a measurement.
{"material": "amorphous Al₄₁B₃₇Mg₂₂ oxide", "nominal_atomic_percent": {"Al": 17.15, "B": 15.48, "Mg": 9.21, "O": 58.16}, "how_its_cells_were_made": "The learned potential PET-MAD-S 1.6 cooled 6 melts of about 98 atoms (starting temperature 3300 to 3700 K) at 90 to 100 K/ps, with its pressure corrected to DFT's, to 45% of their starting temperature, and then to 300 K in a few ps. VASP, in r²SCAN+rVV10 without spin, then relaxed each glass's atoms and volume at 0 K. Springs kept the hot anions from pairing. So fast a quench leaves more disorder than a real glass has, and the composition may really crystallise or unmix.", "cell": "Number 5 of 6. One cell's values scatter about the glass's.", "atoms_in_the_cell": {"Al": 17, "B": 15, "Mg": 9, "O": 57}, "structure": {"method": "A learned potential's quench, last relaxed in r²SCAN+rVV10 by our DFT code.", "cubic_cell_side_angstrom": 10.199, "positions_angstrom": {"Al": [[9.45, 4.86, 4.0], [3.81, 5.95, 9.97], [6.09, 3.11, 2.75], [1.46, 0.98, 1.71], [5.26, 4.41, 7.78], [7.12, 0.2, 9.75], [1.63, 3.74, 4.0], [4.43, 2.85, 5.28], [1.62, 2.68, 6.61], [5.87, 8.27, 3.25], [5.62, 8.37, 0.75], [3.03, 3.31, 9.61], [1.53, 6.89, 4.56], [6.77, 1.98, 7.64], [1.24, 6.32, 9.75], [9.02, 9.41, 2.12], [7.61, 5.94, 1.68]], "B": [[2.23, 8.9, 10.1], [5.42, 9.7, 7.53], [10.15, 6.94, 2.01], [0.19, 2.39, 9.92], [3.21, 5.47, 2.54], [8.88, 3.23, 6.01], [3.02, 0.79, 3.89], [3.27, 6.32, 7.08], [6.91, 0.56, 2.85], [9.73, 0.36, 8.61], [6.12, 7.7, 8.74], [4.82, 1.28, 0.58], [9.81, 9.08, 4.73], [0.42, 0.36, 6.33], [7.34, 5.71, 8.86]], "Mg": [[4.51, 9.53, 5.11], [4.76, 5.91, 4.76], [0.82, 4.13, 1.33], [1.2, 8.08, 7.37], [7.63, 3.6, 0.01], [8.83, 7.82, 9.55], [2.99, 0.77, 8.21], [9.33, 1.72, 3.66], [2.7, 8.29, 2.36]], "O": [[8.98, 6.06, 2.82], [3.83, 1.74, 9.94], [2.85, 9.64, 3.93], [7.06, 6.8, 8.1], [2.52, 7.01, 6.15], [8.16, 2.35, 6.72], [8.35, 4.15, 5.15], [4.12, 1.29, 4.56], [1.64, 0.89, 6.49], [0.94, 7.45, 2.91], [8.92, 9.95, 9.5], [5.33, 8.38, 7.8], [7.95, 5.83, 10.09], [9.98, 0.27, 5.1], [2.49, 2.77, 8.06], [2.12, 9.3, 8.82], [4.57, 8.57, 2.1], [0.38, 5.97, 1.07], [8.89, 8.88, 3.79], [5.36, 7.72, 4.77], [0.1, 1.58, 8.82], [9.55, 3.35, 0.09], [2.12, 4.78, 10.04], [7.33, 1.84, 3.26], [0.02, 3.42, 3.17], [4.36, 0.1, 6.94], [6.99, 4.29, 1.81], [5.23, 3.91, 4.11], [2.4, 7.56, 0.3], [9.44, 7.98, 1.25], [0.07, 3.03, 5.97], [9.98, 9.92, 7.39], [4.47, 4.36, 9.32], [5.2, 7.07, 9.75], [6.73, 7.4, 1.98], [6.95, 4.48, 8.41], [5.37, 0.04, 0.19], [7.07, 1.96, 9.4], [1.38, 2.29, 0.49], [4.39, 5.53, 6.69], [4.03, 5.76, 1.53], [10.04, 0.62, 2.18], [0.42, 8.18, 5.4], [6.58, 0.21, 7.8], [2.18, 1.66, 3.19], [0.82, 5.29, 4.66], [2.91, 6.41, 8.37], [0.16, 7.07, 8.64], [5.36, 2.88, 6.86], [3.13, 6.33, 3.65], [6.93, 8.55, 9.69], [6.23, 9.96, 3.69], [5.23, 1.99, 1.67], [7.47, 0.01, 1.66], [2.45, 4.32, 2.57], [2.16, 9.76, 1.0], [2.7, 3.37, 5.38]]}}, "density": {"method": "The volume that VASP's r²SCAN+rVV10 gave after the learned potential's quench.", "known_error": "It was 4% from the measured density (root mean square) in 45 oxide glasses and dense films.", "g_per_cm3": 2.74}, "thermal_conductivity": {"method": "Calculated by the harmonic theory of Allen and Feldman, in r²SCAN+rVV10 without spin, by our plane-wave PAW DFT code. That relaxed the cell's atoms again at its volume, to 0.003 eV/Å, and found its force constants by perturbation theory, at 500 eV and Γ. They were interpolated to 4×4×4 wavevectors, with the long-ranged forces of the Born charges. A mode's diffusivity sums its couplings to the others by the heat flux, and we gave that sum's delta function a Gaussian's standard deviation of 1.6 meV, which is four spacings of the lower half of the modes. The modes have Bose–Einstein statistics, and the structure is frozen at every temperature. Anharmonicity, the long free paths of sound waves, any electrons' heat and a film's interfaces are left out.", "known_error": "It usually reads low, and it failed its check on films. For about 55 bulk oxide glasses at room temperature, it gave a median 0.8 of the measured value, and 0.65 to 1.1 for eight in ten. About a quarter of those were measured as diffusivities, which we multiplied by our own heat capacities. For 19 oxide and nitride films the median was 0.8 too, but that range was 0.5 to 1.6, and it predicted the changes between one laboratory's films no better than assuming none. In–Zn and In–Ga–Zn oxides read 0.45 to 0.75, and no oxide of Hf or Zr could be checked. Other temperatures are nearly unchecked, and the cold values can be much lower still, as Si₃N₄'s was at 100 K.", "at_300_k_w_per_m_k": 1.06, "along_x_y_and_z_at_300_k_w_per_m_k": [0.931, 1.19, 1.07], "by_temperature_w_per_m_k": {"100 K": 0.472, "150 K": 0.701, "200 K": 0.864, "250 K": 0.98, "300 K": 1.06, "400 K": 1.17, "500 K": 1.24, "600 K": 1.28}}, "dielectric_response": {"method": "Perturbation theory in r²SCAN+rVV10 by our DFT code, on a shifted 2×2×2 mesh, with the ions' part from the harmonic modes at Γ. One soft mode can dominate that part in a cell.", "known_error": "These weren't themselves checked against measurements. In 356 oxide cells both constants were a median 2% above those of a method in VASP, whose static constant erred by about 25% against measured oxides. That one was 1.6 to 1.8 times too high for five of nine films with much La or Zr, and only 0.4 to 0.6 of the four highest measured constants, those of Nb₂O₅, SrTa₂O₆, LaLuO₃ and a bismuth borate.", "electronic_dielectric_constant": 2.6, "static_dielectric_constant": 7.38, "mean_born_charges_e": {"Al": 2.74, "B": 2.17, "Mg": 2.04, "O": -1.71}}, "run_times": ["r²SCAN+rVV10 relaxation, perturbation theory with a field and Allen–Feldman sums in our DFT code (98 atoms): 348 s on 16 vCPUs (AMD EPYC)."]}